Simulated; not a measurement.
{"formula": "C32H28Cu2N4O12", "space_group": "P-1", "property": "refractive index and optical absorption", "method": {"name": "r²SCAN+rVV10 by independent particles, moved to HSE06's gap, without excitons, local fields, phonons or spin–orbit coupling", "program": "dft", "known_error": "We have no test on magnets, and in our tests on 54 other crystals with direct gaps over 1.2 eV, it missed the refractive index measured below the gap by 3% on average."}, "notes": ["The onsets share the error of HSE06's gap. In our tests on nine magnetic oxides of copper, HSE06's gap was always wider than the measured one, by 1.4 eV on average.", "Coordinates of k are in the reciprocal axes of the conventional cell.", "The remaining notes are on the crystal's structure and ground state.", "r²SCAN binds monovalent Cu in oxides too weakly against divalent Cu and the metal, by about 0.1 eV for each Cu atom in our test against measurement. So it makes Cu₂O unstable against CuO and Cu, though the real one is stable.", "Without a U, the gap in r²SCAN+rVV10 of a compound with moments on an open d shell can be several times too narrow.", "r²SCAN+rVV10 can choose the wrong magnetic order, or give one to a crystal that really has none."], "caution": "Some of these results are doubtful; see the notes after them.", "values": {"refractive_index_at_long_wavelengths": 1.71, "electronic_permittivity": 2.91, "refractive_index_at_589_nm": 1.73, "refractive_index_at_589_nm_by_polarisation": {"nearly perpendicular to the ab plane": 1.61, "at 29° from a": 1.78, "at 49° from b": 1.81}, "birefringence_at_long_wavelengths": 0.179, "birefringence_at_589_nm": 0.197, "abbe_number": 35, "onset_of_direct_absorption_at_1_per_μm_eV": 4.03, "onset_above_band_gap_eV": 0.03, "onset_of_direct_absorption_at_10_per_μm_eV": 5.76, "direct_absorption_at_589_nm_per_μm": 0, "efficiency_of_an_ideal_solar_cell_0.5_μm_thick_by_direct_absorption_percent": 0.0}, "structure": {"cell": {"a": 7.268, "b": 10.643, "c": 10.581, "alpha": 96.75, "beta": 103.03, "gamma": 109.28}, "sites": [["N", "2i", 0.0029, 0.1167, 0.451], ["N", "2i", 0.4658, 0.5395, 0.711], ["H", "2i", 0.0473, 0.0537, 0.6915], ["H", "2i", 0.0366, 0.3646, 0.2613], ["H", "2i", 0.0443, 0.956, 0.1054], ["H", "2i", 0.0665, 0.5019, 0.8752], ["H", "2i", 0.1963, 0.0762, 0.3465], ["H", "2i", 0.194, 0.867, 0.4385], ["H", "2i", 0.2392, 0.9954, 0.8202], ["H", "2i", 0.2506, 0.584, 0.5793], ["H", "2i", 0.2882, 0.0175, 0.5666], ["H", "2i", 0.3004, 0.6065, 0.9272], ["H", "2i", 0.3002, 0.492, 0.162], ["H", "2i", 0.3063, 0.1809, 0.1139], ["H", "2i", 0.3324, 0.7944, 0.8372], ["H", "2i", 0.5028, 0.2817, 0.5299], ["Cu", "2i", 0.2619, 0.4047, 0.7733], ["C", "2i", 0.0772, 0.0218, 0.3881], ["C", "2i", 0.0914, 0.2527, 0.4734], ["C", "2i", 0.0962, 0.7249, 0.1423], ["C", "2i", 0.1559, 0.9465, 0.4881], ["C", "2i", 0.1918, 0.3709, 0.2982], ["C", "2i", 0.2026, 0.9686, 0.1221], ["C", "2i", 0.2493, 0.3129, 0.4043], ["C", "2i", 0.2546, 0.855, 0.1373], ["C", "2i", 0.3382, 0.4431, 0.2428], ["C", "2i", 0.3487, 0.0941, 0.1292], ["C", "2i", 0.3961, 0.0055, 0.8341], ["C", "2i", 0.4105, 0.6, 0.6126], ["C", "2i", 0.4484, 0.8924, 0.8449], ["C", "2i", 0.4514, 0.325, 0.4474], ["C", "2i", 0.4569, 0.8666, 0.1543], ["C", "2i", 0.4722, 0.2514, 0.8443], ["O", "2i", 0.0419, 0.3317, 0.5419], ["O", "2i", 0.0551, 0.2637, 0.8223], ["O", "2i", 0.1237, 0.6162, 0.1152], ["O", "2i", 0.1875, 0.5534, 0.8458], ["O", "2i", 0.376, 0.2626, 0.7319], ["O", "2i", 0.4933, 0.326, 0.9507]], "relaxed_in": "r²SCAN+rVV10", "starting_structure": "a measured one from the Crystallography Open Database"}, "ground_state": {"method": "r²SCAN+rVV10", "program": "dft", "energy_above_hull_meV_per_atom": 212, "magnetic_order": "ferromagnetic", "kind_of_order_is_decided_in_this_method": false}, "notes_on_the_results": {"notes": ["Every transition is moved up by 2.02 eV, which makes the least direct gap 4.01 eV, as in HSE06. The band gap in HSE06 is 3.99 eV, and without phonons nothing is absorbed between the two.", "The transition across r²SCAN+rVV10's least direct gap, at a point near k = (0.13, 0.08, −0.23), is weak: its Kane energy 2|p|²/m is 0.01 eV, as a mean over polarisations. The first transition at that point whose mean Kane energy is 1 eV or more lies 2.17 eV higher.", "Some polarisation reaches 1 per μm at 4.01 eV, but from 4.27 to 4.52 eV none does, and only at 5.35 eV do they all. The first polarisation lies at 34° from a and the last at 37° from c, 61° apart. In between, the strongest absorption falls back to 0.00 per μm, at 4.38 eV.", "Up to 11 eV, the mean ε₂, smoothed by 0.1 eV, has peaks of 2.6 at 6.3 eV, 4.5 at 6.8 eV, 3.9 at 7.4 eV and 1.9 at 8.7 eV.", "The shift exceeds the gap that it corrects, so the strength of the absorption near the edge is uncertain. Where that absorption is strong, the index is uncertain too, even at long wavelengths. In a magnet one shift for all transitions is crude, and those within an ion's own shell, which colour many such crystals, are missing. Local fields would lower the index and the absorption most for light polarised perpendicular to its layers. In our tests on four layered semiconductors, that index less the one within the layers was 0.2 to 0.6 too high, so a large birefringence may be half the real one, and a small one many times too small or of the wrong sign.", "A weaker band lies below the main absorption, and the onset at 1 per μm may be either's.", "The remaining notes are on the crystal's structure and ground state.", "The magnetic order is undecided, since the lowest states are too close to rank with confidence."]}, "run_times": {"this_property": ["HSE06 single point with band energies (78 atoms, 12 k-points, bands at 7 k-points, spin-polarised): 83 s on 32 vCPUs (AMD EPYC).", "r²SCAN+rVV10 single point with independent-particle optics (78 atoms, 60 k-points, 326 bands, k·p interpolation between the k-points, spin-polarised): 3.2 min on 16 vCPUs (AMD EPYC).", "r²SCAN+rVV10 single point with independent-particle optics (78 atoms, 60 k-points, 1 k-point for the optics, 100 empty bands, spin-polarised): 3.2 min on 16 vCPUs (AMD EPYC).", "Together these used 2.4 vCPU-hours."]}}